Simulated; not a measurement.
{"formula": "RuTaO4", "space_group": "I4_1md", "property": "magnetic ordering temperature, exchange couplings and magnons", "method": {"name": "r²SCAN linear response, with a classical Monte Carlo", "program": "The DFT code and UppASD 6.0.2"}, "notes": ["These values belong to the calculated collinear order, which may well not be the real one, and another order would have others.", "The spins are turned slightly, with all the electrons free to relax, and the energy is mapped on E = −Σ J e·e over pairs of unit vectors, so a positive J favours parallel spins.", "The Curie–Weiss temperature is much rougher than an ordering temperature, and can have the wrong sign where couplings compete.", "A coupling's neighbours are the number of such pairs that an atom of its first site has, on average.", "The values leave out spin–orbit coupling.", "The remaining notes are on the crystal's structure and ground state.", "Without a U, r²SCAN can turn an insulating oxide or halide with moments into a metal.", "The magnetic orders were compared without spin–orbit coupling, which is strong on Ru, and can change which is lowest.", "r²SCAN can give a metal moments that are too large, or that the real one lacks, and can choose the wrong order."], "caution": "Some of these results are doubtful; see the notes after them.", "values": {"curie_temperature_K": 61, "mean_field_temperature_K": 107, "curie_weiss_temperature_K": 107, "model_keeps_the_order": true, "magnon_bandwidth_meV": 111, "spin_wave_stiffness_meV_Å2": 89, "exchange_stiffness_pJ_per_m": 0.53, "mean_spins_with_what_they_induce_μB": {"Ru": 1.0}, "chief_couplings": [{"pair": "Ru–Ru", "distance_Å": 3.69, "neighbours": 4, "J_meV": 7.46}, {"pair": "Ru–Ru", "distance_Å": 5.56, "neighbours": 4, "J_meV": 0.58}, {"pair": "Ru–Ru", "distance_Å": 5.61, "neighbours": 8, "J_meV": -0.23}, {"pair": "Ru–Ru", "distance_Å": 6.76, "neighbours": 2, "J_meV": 2.07}, {"pair": "Ru–Ru", "distance_Å": 6.76, "neighbours": 2, "J_meV": -1.27}, {"pair": "Ru–Ru", "distance_Å": 7.7, "neighbours": 8, "J_meV": -0.39}, {"pair": "Ru–Ru", "distance_Å": 8.75, "neighbours": 8, "J_meV": -0.22}]}, "structure": {"cell": {"a": 6.762, "c": 5.887}, "sites": [["Ru", "4a", 0, 0, 0], ["Ta", "4a", 0, 0, 0.4779], ["O", "8b", 0, 0.2011, 0.7364], ["O", "8b", 0, 0.2097, 0.2547]], "relaxed_in": "r²SCAN", "starting_structure": "a calculated one from the Alexandria database"}, "ground_state": {"method": "r²SCAN", "program": "dft", "energy_above_hull_meV_per_atom": 33, "magnetic_order": "ferromagnetic", "kind_of_order_is_decided_in_this_method": false}, "notes_on_the_results": {"notes": ["An oxide or a halide without a gap is often a false metal, whose couplings can be far from the real crystal's.", "In this calculation it is a metal.", "All of one atom's couplings add up to: Ru +27.7 meV. The model fades them out between 12 and 24 Å, and each sum is of the faded ones, though the chief couplings are given whole.", "In the model this order is stable against every small turn, so no spiral, canting or other order lies lower.", "Moments this small change their size as they turn, which the model leaves out, so the temperatures may be wrong by a factor of two or more.", "The magnons are from linear spin-wave theory without anisotropy. Their stiffness is the geometric mean of three principal values that run from 69 to 100 meV Å². The higher magnons would be broadened by the electrons' spin flips. The model holds these small moments at a fixed size, so its magnons may be far off.", "The response is on a k-mesh of 729 points, with a smearing of 0.1 eV.", "A metal's distant couplings converge slowly. In our test on 142 metals of up to 16 atoms, by the force theorem, a k-mesh 1.5 times as fine, with the couplings faded out by 36 Å, changed the mean-field temperature by a median 1%. It changed those stiffnesses and magnon speeds that we would give as values by a median 3%, and one in ten by over 14%, and it reversed the order's stability against small turns in 9 of the metals.", "The remaining notes are on the crystal's structure and ground state.", "The magnetic order is undecided, since the lowest states are too close to rank with confidence.", "The gap depends on the order: in r²SCAN and on the same k-points, another state, with opposed spins and no net moment, has a gap of 0.33 eV."]}, "run_times": {"this_property": ["r²SCAN single point (12 atoms, 5×5×5 k-mesh, spin-polarised, light settings): 14 s on 4 vCPUs (AMD EPYC).", "r²SCAN single point with exchange couplings (12 atoms, 9×9×9 k-mesh, spin-polarised): 12 min on 8 vCPUs (Intel Xeon).", "UppASD, classical Heisenberg Monte Carlo temperature scan with the model's ground state and spin waves (2 spins and 852 couplings per cell, supercells of some thousands of spins): 4.1 min on 2 vCPUs (Intel Xeon).", "Together these used 1.8 vCPU-hours."]}}